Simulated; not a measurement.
{"formula": "LuCu2O4", "space_group": "I4_1/a", "property": "a calculation that gave no result", "of": {"calculation": "the phonons' Boltzmann equation", "settings": {"functional": "r2SCAN", "temperature": 300, "grain": 100}}, "method": {"name": "the phonons' Boltzmann equation, for the crystal as relaxed in r²SCAN", "program": "dft"}, "notes": ["Those differ slightly, which adds to the error of any difference between the runs, and can by itself fail a check.", "The remaining notes are on the crystal's structure and ground state.", "r²SCAN can choose the wrong magnetic order, or give one to a crystal that really has none."], "caution": "The crystal's structure or ground state is in some doubt; see the notes after the results.", "structure": {"origin_choice": 2, "cell": {"a": 5.569, "c": 9.492}, "sites": [["Lu", "4a", 0, 0.25, 0.125], ["Cu", "8d", 0, 0, 0.5], ["O", "16f", 0.1486, 0.0455, 0.3224]], "relaxed_in": "r²SCAN", "starting_structure": "a calculated one from the Materials Project"}, "ground_state": {"method": "r²SCAN", "program": "dft", "energy_above_hull_meV_per_atom": 0, "magnetic_order": "antiferromagnetic"}, "notes_on_the_results": {"notes": ["The conductivity isn't settled, since in 2 of the first 2 pairs of displaced supercells the electrons settled with other magnetic moments than the crystal's at rest.", "The remaining notes are on the crystal's structure and ground state.", "In its magnetic order, a distortion strains the crystal by up to 1.8% and shifts atoms by up to 0.05 Å, which is averaged out in the structure that is given.", "Without a U, the gap in r²SCAN of a compound with moments on an open d shell can be several times too narrow."]}, "run_times": {"this_calculation": ["Drawing of randomly displaced supercells: 2 s on 4 vCPUs (AMD EPYC).", "r²SCAN single point, 3 runs (spin-polarised): from 99 s (42 atoms, 32 k-points) to 5.5 min (70 atoms, 24 k-points) on 16 vCPUs (AMD EPYC), summing to 10 min.", "r²SCAN single point, with its SCF unconverged (42 atoms, 32 k-points, spin-polarised): 8.9 min on 16 vCPUs (AMD EPYC).", "r²SCAN single point (42 atoms, 32 k-points, spin-polarised): 15 min on 32 vCPUs (AMD EPYC).", "Together these used 13 vCPU-hours."]}}